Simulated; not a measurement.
{"formula": "PtAu2Sn6", "space_group": "P-31m", "property": "Bader charges", "method": {"name": "r²SCAN, with Bader's analysis of the density", "program": "our DFT code", "known_error": "In our tests on over 100 crystals, our DFT code's and VASP's mean charges of an element differed by 0.01 e in the median, and by about 0.3 e at most, in perchlorates, where our DFT code's match a calculation with all the electrons."}, "notes": ["A Bader charge is not an oxidation state: in a salt it's usually smaller, and in an alloy it also counts how the atoms share the space.", "Our own script averages the atoms' charges, and gives any maximum of the density on a bond between two like atoms of a non-metal or metalloid to those atoms.", "Electrons between the atoms, as in an electride, count as an atom's unless the density has a maximum there.", "The values leave out spin–orbit coupling.", "The remaining notes are on the crystal's structure and ground state.", "r²SCAN puts grey tin, the reference for Sn, about 0.1 eV per atom too far below white tin, the metal (against the real difference in Mehl et al., arXiv:2010.07168). So a metal's formation energy can be about 0.1 eV too high for each Sn atom, as our fit to measured intermetallics also finds, with a wide scatter. That changes its energy above the hull only where elemental Sn is a competing phase."], "structure": {"cell": {"a": 6.92, "c": 5.477}, "sites": [["Pt", "1a", 0, 0, 0], ["Au", "2d", "1/3", "2/3", 0.5], ["Sn", "6k", 0.3526, 0, 0.2082]], "relaxed_in": "r²SCAN", "starting_structure": "a calculated one from the Alexandria database"}, "values": {"mean_charges_e": {"Pt": -1.14, "Au": -0.98, "Sn": 0.52}, "mean_basin_volumes_Å3": {"Pt": 27.4, "Au": 26.0, "Sn": 24.6}}, "ground_state": {"method": "r²SCAN", "program": "our DFT code", "energy_above_hull_meV_per_atom": 56, "magnetic_order": "none"}, "run_times": {"this_property": ["Our DFT code, r²SCAN single point with Bader charges (9 atoms, 576 k-points): 33 s on 4 vCPUs (AMD EPYC)."]}}